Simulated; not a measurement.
{"property": "binding energies and charge levels of a defect pair", "host": "zinc-blende InP", "formula": "InP", "space_group": "F-43m", "defect": "a vacancy of In next to a vacancy of P", "symbol": "v_In–v_P", "method": "The defects' values and the gaps are calculated by DFT, and not measured. The main ones are the hybrid HSE06's, with r²SCAN's beside them where those were obtained. The program is the DFT code (and for some runs version 0.2.0), a plane-wave PAW code, at 420 eV, with one mean-value k-point in each supercell. In every functional the cell is held at r²SCAN's lattice, and the host's sites and the distances between them are r²SCAN's. At each charge r²SCAN relaxed many starts in the small cell (sites, bonds made or broken, spins and random moves), and the best of those in the main cell. HSE06 then relaxed the best few at the charges that might be stable, with further starts where a carrier might settle on one atom. In the main cell the lowest states' energies add r²SCAN's change from that k-point to a 2×2×2 mesh. Charged cells have Kumagai and Oba's correction (Phys. Rev. B 89, 195205), by our own code, with the static permittivity. Band edges are the perfect crystal's in the same functional, a hybrid's from a coarse mesh plus r²SCAN's change to a fine one, and they aren't shifted to the measured gap. As a check of the size, r²SCAN's lowest structures were relaxed again in the large cell. There is no spin–orbit coupling, dispersion term or vibrational energy. Each run's spin is collinear and fixed. Open shells with no net spin were tried only on dangling bonds in a covalent crystal, or where some moments had turned over by themselves. Holes on separate anions were mostly tried only with parallel spins, so their net spin is undecided.", "known_error": "Against 60 measured levels of pairs, most of them in Si and none a deep one in an oxide, this method's HSE06 missed by 0.09 eV on average and by at most 0.42, so close levels or spins may be in the wrong order, and 14 of the 60 came out metastable or at or beyond a band's edge. Against 18 measured binding energies HSE06 missed by 0.21 eV on average and by at most 0.74, nearly always binding too strongly. Other functionals' values weren't checked against measurements. Levels in wide-gap oxides and nitrides are probably less sure, since they move with the share of exact exchange. The large cell moved about 95% of r²SCAN's levels and bindings by 0.09 eV or less, though it tends to move a layered host's further. Searching 61 defects again, with three times the random moves, found a lower state in HSE06 for 5 of them, by 0.2 to 0.5 eV, and at 7 of 183 stable charges.", "definitions": "The two parts are nearest neighbours of their kinds of site, and an interstitial lies beside its partner or on an atom beside it. A binding energy is the separate parts' energy less the pair's, so it's positive where they attract. At a fixed charge the parts share it in the cheapest way that their counted states allow, which may leave a hole (h⁺) or an electron (e⁻) to the crystal. At a given Fermi level each has its own stable charge, and electrons come and go at that level. A neutral defect is the lowest of its neutral state and its charged ones with their carriers given to the crystal, at the band's edge or self-trapped. Each charge has the lowest sites, shape and spin that were found for it, so a level may join states on unlike sites. Levels are thermodynamic. Stable charges, structures and unlabelled values are HSE06's. A level at or just beyond an edge is of a localised state, and may lie inside the real gap, above all where HSE06's is too narrow. Another functional's values are for the same charges, from its own valence band, and may lie outside its own gap. They're left out where no such state was obtained in it, or its lowest isn't counted. A state isn't counted if a carrier has over 30% of its weight spread on the far half of the atoms, so shallow, hydrogen-like levels are missing, and such a donor or acceptor shows as charged across the gap. Nor is one in which the host breaks down at an extreme charge, by joining its anions with more holes than the parts bring or by further atoms leaving their sites, though most that have a milder charge's shape do count, as do most pairs with v_O at +2. Such states weren't searched in full. A state's energy is its cell's less the perfect cell's, with its electrons exchanged at the valence band's top and no reservoir for its atoms. Its nearest atoms are in Å from its middle. An atom's moment is the spin in its share of the cell, which can be a neighbour's dangling bond's. A small v is a vacancy.", "notes_with_values_in_HSE06_unless_they_name_another_method": ["Some of these results are doubtful; see the notes after them."], "band_gap_eV": {"HSE06": 1.35, "r2SCAN": 1.03}, "binding_energies": {"at_fixed_charge": [{"reaction": "v_In(0) + v_P(+1) → v_In–v_P(+1)", "binding_eV": {"HSE06": 2.05, "r2SCAN": 1.87, "r2SCAN_in_the_large_cell": 1.83}}, {"reaction": "v_In(-1) + v_P(+1) → v_In–v_P(0)", "binding_eV": {"HSE06": 2.38, "r2SCAN": 2.1, "r2SCAN_in_the_large_cell": 2.05}}, {"reaction": "v_In(-3) + v_P(+1) → v_In–v_P(-2)", "binding_eV": {"HSE06": 2.04, "r2SCAN": 1.98, "r2SCAN_in_the_large_cell": 1.98}}], "by_fermi_level_in_HSE06": [{"fermi_level": "the valence band's top", "reaction": "v_In(0) + v_P(+3) + 2 e⁻ → v_In–v_P(+1)", "doubt": "Undecided, since in HSE06 it would move by -1.3 eV with the rearranged states that aren't counted.", "binding_eV": {"HSE06": 1.48}}, {"fermi_level": "mid-gap", "reaction": "v_In(-2) + v_P(+1) → v_In–v_P(0) + e⁻", "doubt": "Undecided, since in HSE06 it would move by -0.5 eV with the rearranged states that aren't counted.", "binding_eV": {"HSE06": 2.35}}, {"fermi_level": "the conduction band's bottom", "reaction": "v_In(-3) + v_P(-1) → v_In–v_P(-2) + 2 e⁻", "binding_eV": {"HSE06": 1.5}}], "between_neutral_defects_in_HSE06": {"binding_eV": {"HSE06": 2.98}, "with_their_carriers_in_the_crystal": []}}, "stable_charges_in_HSE06": [1, 0, -2], "charge_transition_levels": [{"transition": "(+1/0)", "above_valence_band_eV": {"HSE06": 0.29, "r2SCAN": 0.09, "r2SCAN_in_the_large_cell": 0.1}, "below_conduction_band_in_HSE06_eV": 1.06}, {"transition": "(0/-2)", "above_valence_band_eV": {"HSE06": 0.97, "r2SCAN": 0.63, "r2SCAN_in_the_large_cell": 0.61}, "below_conduction_band_in_HSE06_eV": 0.38}], "levels_of_metastable_charges_between": [{"transition": "(0/-1)", "above_valence_band_eV": {"HSE06": 1.23, "r2SCAN": 0.8}, "below_conduction_band_in_HSE06_eV": 0.12}, {"transition": "(-1/-2)", "above_valence_band_eV": {"HSE06": 0.72, "r2SCAN": 0.46}, "below_conduction_band_in_HSE06_eV": 0.63}], "levels_at_or_just_beyond_an_edge_in_HSE06": [{"transition": "(+2/+1)", "above_valence_band_eV": {"HSE06": -0.05, "r2SCAN": -0.15, "r2SCAN_in_the_large_cell": -0.1}, "below_conduction_band_in_HSE06_eV": 1.4}], "parts_alone": {"v_In": {"stable_charges_in_HSE06": [0, -1, -2, -3], "charge_transition_levels": [{"transition": "(0/-1)", "above_valence_band_eV": {"HSE06": 0.62, "r2SCAN": 0.32, "r2SCAN_in_the_large_cell": 0.33}, "below_conduction_band_in_HSE06_eV": 0.73}, {"transition": "(-1/-2)", "above_valence_band_eV": {"HSE06": 0.64, "r2SCAN": 0.45, "r2SCAN_in_the_large_cell": 0.46}, "below_conduction_band_in_HSE06_eV": 0.71}, {"transition": "(-2/-3)", "above_valence_band_eV": {"HSE06": 0.96, "r2SCAN": 0.7, "r2SCAN_in_the_large_cell": 0.69}, "below_conduction_band_in_HSE06_eV": 0.39}]}, "v_P": {"stable_charges_in_HSE06": [3, 1, -1], "charge_transition_levels": [{"transition": "(+3/+1)", "above_valence_band_eV": {"HSE06": 0.29, "r2SCAN": -0.04, "r2SCAN_in_the_large_cell": -0.04}, "below_conduction_band_in_HSE06_eV": 1.06}, {"transition": "(+1/-1)", "above_valence_band_eV": {"HSE06": 1.08, "r2SCAN": 0.77, "r2SCAN_in_the_large_cell": 0.77}, "below_conduction_band_in_HSE06_eV": 0.27}], "levels_of_metastable_charges_between": [{"transition": "(+3/+2)", "above_valence_band_eV": {"HSE06": 0.46, "r2SCAN": 0.11, "r2SCAN_in_the_large_cell": 0.12}, "below_conduction_band_in_HSE06_eV": 0.89}, {"transition": "(+2/+1)", "above_valence_band_eV": {"HSE06": 0.11, "r2SCAN": -0.2, "r2SCAN_in_the_large_cell": -0.2}, "below_conduction_band_in_HSE06_eV": 1.24}, {"transition": "(+1/0)", "above_valence_band_eV": {"HSE06": 1.22, "r2SCAN": 0.86, "r2SCAN_in_the_large_cell": 0.85}, "below_conduction_band_in_HSE06_eV": 0.13}, {"transition": "(0/-1)", "above_valence_band_eV": {"HSE06": 0.95, "r2SCAN": 0.69, "r2SCAN_in_the_large_cell": 0.68}, "below_conduction_band_in_HSE06_eV": 0.4}]}}, "states": [{"method": "HSE06, with r²SCAN's change to the finer mesh in its energy", "charge": 2, "stable_for_fermi_levels_eV": null, "net_spin_μB": 2, "structure": "A 4-fold site of P is empty. A 4-fold site of In is empty. The two empty sites are 2.56 Å apart. Its largest moments, in μB, are 0.50 on P, 0.47 on P and 0.45 on P.", "energy_eV": {"HSE06": 6362.624}, "of_which_Kumagai_Oba_correction_eV": 0.104}, {"method": "HSE06, with r²SCAN's change to the finer mesh in its energy", "charge": 1, "stable_for_fermi_levels_eV": [0.0, 0.29], "net_spin_μB": 1, "structure": "A 4-fold site of P is empty. A 4-fold site of In is empty. The two empty sites are 2.56 Å apart. Its largest moments, in μB, are 0.74 on P.", "energy_eV": {"HSE06": 6362.575}, "of_which_Kumagai_Oba_correction_eV": -0.026, "nearest_atoms": ["P 2.01 0.56 2.06", "P 2.01 -2.06 -0.56", "P -0.79 -2.30 2.30", "In 1.10 2.52 -2.52", "In -2.51 2.56 1.10", "In -2.51 -1.10 -2.56"], "next_state_found": {"method": "HSE06, with r²SCAN's change to the finer mesh in its energy", "higher_by_eV": {"HSE06": 0.09}, "net_spin_μB": 1, "structure": "A 4-fold site of P is empty. A 4-fold site of In is empty. The two empty sites are 2.56 Å apart. Its largest moments, in μB, are 0.38 on P and 0.30 on P."}}, {"method": "HSE06, with r²SCAN's change to the finer mesh in its energy", "charge": 0, "stable_for_fermi_levels_eV": [0.29, 0.97], "net_spin_μB": 0, "structure": "A 4-fold site of P is empty. A 4-fold site of In is empty. The two empty sites are 2.56 Å apart.", "energy_eV": {"HSE06": 6362.866}, "of_which_Kumagai_Oba_correction_eV": 0, "nearest_atoms": ["P -0.57 2.03 -2.03", "P 2.03 2.04 0.58", "P 2.03 -0.58 -2.04", "In 1.11 -2.52 2.52", "In -2.52 1.11 2.52", "In -2.52 -2.52 -1.11"], "next_state_found": {"method": "HSE06", "higher_by_eV": {"HSE06": 0.82}, "net_spin_μB": 2, "structure": "A 4-fold site of P is empty. A 4-fold site of In is empty. The two empty sites are 2.56 Å apart. Of the host's other atoms, these have drawn together: In–In from 4.18 to 3.21 Å. Its largest moments, in μB, are 0.73 on P, 0.38 on P and 0.37 on P."}}, {"method": "HSE06, with r²SCAN's change to the finer mesh in its energy", "charge": -1, "stable_for_fermi_levels_eV": null, "net_spin_μB": 1, "structure": "A 4-fold site of P is empty. A 4-fold site of In is empty. The two empty sites are 2.56 Å apart. Its largest moments, in μB, are 0.21 on In, 0.21 on In and 0.20 on In.", "energy_eV": {"HSE06": 6364.098}, "of_which_Kumagai_Oba_correction_eV": 0.196}, {"method": "HSE06, with r²SCAN's change to the finer mesh in its energy", "charge": -2, "stable_for_fermi_levels_eV": [0.97, 1.35], "net_spin_μB": 0, "structure": "A 4-fold site of P is empty. A 4-fold site of In is empty. The two empty sites are 2.56 Å apart. Of the host's other atoms, these have drawn together: In–In from 4.18 to 3.22 Å.", "energy_eV": {"HSE06": 6364.815}, "of_which_Kumagai_Oba_correction_eV": 0.562, "nearest_atoms": ["In 0.41 2.12 -1.87", "In -1.87 2.12 0.41", "P -0.56 -2.06 2.04", "P 2.04 -2.06 -0.56", "P 2.05 0.58 2.05", "In -2.40 -0.94 -2.40"]}, {"method": "HSE06, with r²SCAN's change to the finer mesh in its energy", "charge": -3, "stable_for_fermi_levels_eV": null, "net_spin_μB": 1, "structure": "A 4-fold site of P is empty. A 4-fold site of In is empty. The two empty sites are 2.56 Å apart. Of the host's other atoms, these have drawn together: In–In from 4.18 to 3.14 Å. Its largest moments, in μB, are 0.37 on In.", "energy_eV": {"HSE06": 6366.657}, "of_which_Kumagai_Oba_correction_eV": 1.087}], "search": {"charges_tried": [-4, -3, -2, -1, 0, 1, 2, 3, 4], "r2SCAN_relaxations_in_the_small_cell": 372, "r2SCAN_relaxations_in_the_main_cell": 74, "HSE06_relaxations": 18}, "host_crystal": {"lattice": "relaxed in r²SCAN", "primitive_cell_Å": ["2.9536 -2.9536 0.0000", "-2.9536 0.0000 -2.9536", "2.9536 2.9536 0.0000"], "atoms_Å": ["In 0.0000 0.0000 0.0000", "P 1.4768 -1.4768 -1.4768"], "static_permittivity_in_r2SCAN_xx_yy_zz": [12.7, 12.7, 12.7], "supercells": {"small": {"atoms": 64, "nearest_image_Å": 11.8}, "main": {"atoms": 216, "nearest_image_Å": 17.7, "matrix": [[-3, -6, -3], [-3, 0, 3], [-3, 0, -3]], "k_point": [0.23, -0.23, -0.25]}, "large": {"atoms": 512, "nearest_image_Å": 23.6}}}, "notes_on_the_results": {"notes_with_values_in_HSE06_unless_they_name_another_method": ["v_In–v_P(+2) is metastable: in r²SCAN the same atoms are 0.22 eV lower as another defect, which isn't counted and wasn't itself searched. There: One P lies 0.72 Å from a 4-fold site of In, with 2 P at 2.25 Å. A 4-fold site of P is empty, 2.14 Å from the P. A 4-fold site of P is empty, 3.24 Å from the P. The two empty sites are 4.18 Å apart. Of the host's other atoms, these have drawn together: In–In from 4.18 to 3.15 Å.", "v_In(0) is metastable: in r²SCAN the same atoms are 0.75 eV lower as another defect, which isn't counted and wasn't itself searched. There: One P lies on a 4-fold site of In, with 3 P at 2.27 to 2.28 Å. A 4-fold site of P is empty, 2.61 Å from the P. Of the host's other atoms, these have drawn together: In–In from 4.18 to 3.20 Å and In–In from 4.18 to 3.20 Å. Its largest moments, in μB, are 0.21 on In and 0.21 on In.", "v_In(0) has more of the host's atoms off their sites than at -3, so its further carriers may be held by the rearranged host as much as by the defect.", "v_In(-1) has another spin within 0.1 eV, so its spin is undecided.", "In r²SCAN, at some Fermi levels, the atoms of v_In are lower as another defect of charge +1, which isn't counted. There: One P lies on a 4-fold site of In, with 3 P at 2.27 Å. A 4-fold site of P is empty, 2.64 Å from the P.", "v_In(+1) has a state in which atoms of the host have joined or left their sites to take the further holes, which isn't counted. It would lie under the less positive charges for a Fermi level below 0.85 eV."]}, "run_times": ["search of many r²SCAN relaxations, four at a time, in the small cell, 15 runs (62 to 63 atoms): 585 to 2,061 s each on 16 vCPUs (AMD EPYC).", "r²SCAN relaxation, in the main cell, 76 runs: 4 to 17 s each on one H100.", "HSE06 band edges, in the primitive cell (2 atoms): 10 s on 32 vCPUs (AMD EPYC).", "r²SCAN band edges, in the primitive cell, 2 runs (2 atoms): 5 to 24 s each on 32 vCPUs (AMD EPYC).", "HSE06 relaxation, in the main cell, 19 runs: 12 to 67 s each on one H100.", "r²SCAN single point, in the main cell on 2×2×2 k-points, 26 runs: 8 to 16 s each on one H100.", "r²SCAN single point, in the main cell, 9 runs: 4 to 7 s each on one H100.", "r²SCAN relaxation, in the large cell, 5 runs: 12 to 33 s each on one H100."]}